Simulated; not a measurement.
{"formula": "K2S", "space_group": "Fm-3m", "property": "relaxed structure and ground state", "method": {"name": "HSEsol", "program": "dft", "in_general": "The crystal is relaxed with density functional theory in a plane-wave PAW code, using HSEsol, a hybrid of PBEsol with a quarter of exact exchange at short range, with spin. DFT starts from a learned potential's guess (PET-MAD or PET-OMat) where that lies near the starting structure, and from the starting structure too where the guess goes far. A few collinear magnetic orders are tried wherever a moment survives, and the relaxation keeps the starting symmetry unless such an order lowers it. All this is at 0 K, for perfectly ordered crystals, without zero-point energy, spin–orbit coupling, a Hubbard U or long-range dispersion forces. Here r²SCAN relaxes each crystal first and searches its magnetic orders. HSEsol then relaxes it again on a coarser k-mesh, and its energy is corrected to the usual mesh by the change that r²SCAN shows between the two. In HSE06, where we tested it, that leaves an error of about 2 meV per atom in an insulator, and up to 20 in a metal. Where both functionals give a crystal no moments and a gap of over 0.15 eV, and r²SCAN shows that the coarser mesh displaces its structure, that is corrected in the same way.", "caveats": ["HSEsol keeps HSE06's screening length, which HSE06's authors chose partly by its agreement with 13 solids' measured band gaps, and this crystal may have been among them."]}, "values": {"volume_Å3_per_atom": 32.82, "density_g_per_cm3": 1.86, "formation_energy_eV_per_atom": -1.165, "band_gap_eV": 3.3, "least_direct_gap_eV": 3.52, "magnetic_order": "none"}, "structure": {"cell": {"a": 7.33}, "sites": [["K", "8c", 0.25, 0.25, 0.25], ["S", "4a", 0, 0, 0]], "relaxed_in": "HSEsol", "starting_structure": "a measured one from the Crystallography Open Database", "before_relaxation": {"space_group": "Fm-3m", "cell": {"a": 7.391}, "sites": [["K", "8c", 0.25, 0.25, 0.25], ["S", "4a", 0, 0, 0]]}}, "measured": ["Measured at an unlisted temperature: a = 7.391 Å (Zintl et al., Zeitschrift für Elektrochemie und angewandte physikalische Chemie 40, 588, 1934; COD 1011375). Cells that old were often given in kX units, and so may be 0.2% too short. The relaxed volume is 2.5% smaller."], "notes_on_the_results": {"notes": ["Relaxed K₂S: space group Fm-3m, 3 atoms in the primitive cell, 32.82 Å³ per atom, 1.86 g/cm³", "Neighbours: K has 4 S at 3.17 Å [KS₄ tetrahedron]. S has 8 K at 3.17 Å [SK₈ cube]. The shortest K–K distance is 3.66 Å.", "Formation energy: −1.165 eV per atom, from bcc K (space group Im-3m) and orthorhombic S₈ (space group Fddd).", "Magnetism: no moments.", "r²SCAN had relaxed the crystal to 33.85 Å³ per atom.", "Band gap (HSEsol): 3.30 eV, indirect, from X to Γ. The least direct gap is 3.52 eV, at Γ. On this structure r²SCAN's gap is 2.83 eV, and its least direct gap is 3.06 eV."]}, "run_times": {"this_calculation": ["r²SCAN single point, 4 runs (3 atoms): from 1 s (7×7×7 k-mesh) to 3 s (5×5×5 k-mesh, spin-polarised) on 4 vCPUs (AMD EPYC), summing to 6 s.", "r²SCAN relaxation (3 atoms, 5×5×5 k-mesh, 4 steps): 3 s on 4 vCPUs (AMD EPYC).", "HSEsol relaxation (3 atoms, 4×4×4 k-mesh, 4 steps): 9 s on 16 vCPUs (AMD EPYC).", "r²SCAN single point with band energies, 2 runs (3 atoms, 5×5×5 k-mesh): 1 s (bands at 30 k-points) and 1 s (bands at 5 k-points) on 4 vCPUs (AMD EPYC).", "HSEsol single point with band energies (3 atoms, 5×5×5 k-mesh, bands at 1 k-point): 8 s on 16 vCPUs (Intel Xeon).", "Together these used 5.3 vCPU-minutes."]}}